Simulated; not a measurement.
{"formula": "Mg3RuZn8", "space_group": "P3m1", "property": "relaxed structure and formation energy", "method": {"name": "r²SCAN", "program": "dft", "known_error": "On alloys and other crystals with few anions or none in our tests, it missed measured formation enthalpies by 0.05 eV per atom and volumes by 1.5% on average. Its competing phases and elements may have used any of our builds. Put on one zero, their energies agreed within 0.13 meV per atom in nine of ten, but about one magnetic run in fifty ended in another state."}, "notes": ["A learned potential took the relaxation's first steps, and DFT finished it. No distortion of lower symmetry was looked for, except any that an order of spins or orbitals brings, so the crystal may be unstable against one.", "The hull is built from a list of measured and predicted phases of these elements, in the same method. Most of those were relaxed by a learned potential and then loosely by DFT, which in a few left the potential's cell as it was.", "In our tests the cohesive energies of 22 transition metals missed by 0.4 eV per atom on average, and a compound carries its elements' errors in proportion.", "The states at the Fermi level are averaged over about 0.1 eV.", "A label such as Mg1 counts that element's sites, in the structure's order.", "The formation energy is relative to hcp Mg, hcp Ru and hcp Zn.", "Our list of phases has no other structure of this formula, so none was compared."], "values": {"formation_energy_eV_per_atom": -0.155, "energy_above_hull_meV_per_atom": 30, "cohesive_energy_eV_per_atom": 2.09, "band_gap_eV": 0.0, "states_at_fermi_level_per_eV_per_atom": 0.18, "unenhanced_sommerfeld_coefficient_mJ_per_K2_per_mol_of_atoms": 0.43, "density_g_per_cm3": 6.45, "volume_Å3_per_atom": 14.95, "magnetic_order": "none", "dimensions_of_bonding": 3, "is_polar": true, "nearest_neighbours_Å": {"Zn–Zn": 2.44, "Mg–Zn": 2.77, "Ru–Zn": 2.78}, "neighbours": {"Mg1": "12 Zn (3 at 2.77, 3 at 2.95 and 6 at 2.97 Å), 3 Ru at 3.03 Å and 1 Mg at 3.16 Å", "Mg2": "12 Zn (6 at 2.95 and 6 at 2.99 Å) and 4 Mg at 3.16 Å", "Mg3": "12 Zn (6 at 2.87, 3 at 3.02 and 3 at 3.14 Å), 1 Ru at 2.92 Å and 3 Mg at 3.16 Å", "Ru": "12 Zn (3 at 2.78, 3 at 2.95 and 6 at 2.96 Å) and 4 Mg (1 at 2.92 and 3 at 3.03 Å)", "Zn1": "6 Zn (3 at 2.54 and 3 at 2.60 Å) and 6 Mg (3 at 2.95 and 3 at 3.02 Å) [icosahedron]", "Zn2": "6 Zn (3 at 2.46 and 3 at 2.49 Å), 3 Ru at 2.95 Å and 3 Mg at 2.95 Å [icosahedron]", "Zn3": "6 Zn at 2.44 to 2.61 Å, 1 Ru at 2.78 Å and 5 Mg (2 at 2.97, 2 at 2.99 and 1 at 3.14 Å) [icosahedron]", "Zn4": "6 Zn at 2.46 to 2.60 Å, 4 Mg (1 at 2.77, 2 at 2.87 and 1 at 2.95 Å) and 2 Ru at 2.96 Å [icosahedron]"}, "lowest_mixture_of_other_formulas": [{"formula": "MgZn2", "space_group": "P6_3/mmc", "share_of_atoms": 0.464, "formation_energy_eV_per_atom": -0.165, "structure_is_from": "the Materials Project"}, {"formula": "Mg2RuZn3", "space_group": "R-3m", "share_of_atoms": 0.286, "formation_energy_eV_per_atom": -0.238, "structure_is_from": "Alexandria"}, {"formula": "RuZn6", "space_group": "Fm-3m", "share_of_atoms": 0.25, "formation_energy_eV_per_atom": -0.162, "structure_is_from": "OQMD"}], "energy_above_that_mixture_meV_per_atom": 30}, "structure": {"cell": {"a": 5.053, "c": 8.117}, "sites": [["Mg", "1a", 0, 0, 0], ["Mg", "1a", 0, 0, 0.3897], ["Mg", "1b", "1/3", "2/3", 0.5384], ["Ru", "1b", "1/3", "2/3", 0.8979], ["Zn", "1c", "2/3", "1/3", 0.4444], ["Zn", "1c", "2/3", "1/3", 0.9485], ["Zn", "3d", 0.4946, 0.5054, 0.1929], ["Zn", "3d", 0.8366, 0.1634, 0.7071]], "relaxed_in": "r²SCAN", "before_relaxation": {"source": "a calculated one from the Alexandria database", "space_group": "P3m1", "cell": {"a": 5.12, "c": 8.222}, "sites": [["Mg", "1a", 0, 0, 0], ["Mg", "1a", 0, 0, 0.3908], ["Mg", "1b", "1/3", "2/3", 0.5405], ["Ru", "1b", "1/3", "2/3", 0.8982], ["Zn", "1c", "2/3", "1/3", 0.446], ["Zn", "1c", "2/3", "1/3", 0.95], ["Zn", "3d", 0.4944, 0.5056, 0.1941], ["Zn", "3d", 0.8369, 0.1631, 0.7082]]}}, "notes_on_the_results": {"notes": ["No lower state came from starting with parallel or opposed spins."]}, "run_times": {"relaxation_and_ground_state": ["The learned potential PET-MAD, first guess at the structure, which DFT may not use (12 atoms): 15 s on 4 vCPUs (AMD EPYC).", "r²SCAN single point, 7 runs (12 atoms): from 11 s (288 k-points, light settings) to 27 s (240 k-points, spin-polarised, light settings) on 4 vCPUs (AMD EPYC), summing to 2.2 min.", "r²SCAN single point, 3 runs (24 atoms, spin-polarised, light settings): from 15 s to 27 s (both of those: 144 k-points) on 16 vCPUs (AMD EPYC), summing to 60 s.", "r²SCAN relaxation (12 atoms, 288 k-points, 5 steps): 12 s on 16 vCPUs (AMD EPYC).", "r²SCAN single point with band energies (12 atoms, 288 k-points, bands at 173 k-points): 14 s on 16 vCPUs (AMD EPYC).", "Together these used 33 vCPU-minutes."]}}